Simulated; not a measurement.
{"formula": "CoCl2", "space_group": "R-3m", "property": "the electronic and static permittivities, Born charges and optical vibrations at Γ", "method": {"name": "the dielectric response, starting from the crystal as relaxed in r²SCANh", "program": "our DFT code", "run_in": "PBEsol+U", "as_run": ["Perturbation theory here doesn't take r²SCANh with spin, so the crystal was relaxed again in PBEsol+U, with a U of 3.32 eV on Co. Its cell is then 1.0% larger, and its gap on the k-mesh is 2.32 eV."], "in_general": "Perturbation theory gives the electronic permittivity and Born charges, without dispersion corrections. Where it can't take the ground state's functional, the crystal is relaxed in another. Harmonic vibrations give the ions' part. Against measurements, r²SCAN's electronic permittivity was typically 5% off (HSE06's 2%), at worst 31% high or 66% low, and the top frequency 3%. Across 120 crystals, r²SCAN's static permittivity was typically 4% off below 20, and 21% above. Our DFT code gives the electrons' response and force constants. A repeat uses VASP. Our own scripts take slopes where VASP gives only forces or Berry phases, impose symmetry and sum rules, find the modes, and apply Gonze and Lee's formulas.", "caveats": ["In our tests on other crystals, without a U, PBEsol's electronic permittivity was typically 10% above measurement, and more at narrow gaps."]}, "notes": ["Our DFT code calculated the response to a field and the vibrations at Γ by perturbation theory in PBEsol+U, for the relaxed crystal, in its magnetic order."], "values": {"electronic_permittivity": 3.62, "static_permittivity": 5.4, "refractive_index": 1.902, "birefringence": 0.329, "lowest_optical_vibration_at_Γ_in_cm⁻¹": 163, "highest_vibration_at_Γ_without_the_longitudinal_shift_in_cm⁻¹": 249, "highest_vibration_at_Γ_with_the_longitudinal_shift_in_cm⁻¹": 283}, "structure": {"cell": {"a": 3.56, "c": 17.953}, "sites": [["Co", "3a", 0, 0, 0], ["Cl", "6c", 0, 0, 0.2598]], "relaxed_in": "r²SCANh", "starting_structure": "a measured one from the Crystallography Open Database"}, "notes_on_the_results": {"notes": ["Perturbation theory here doesn't take r²SCANh with spin, so the crystal was relaxed again in PBEsol+U, with a U of 3.32 eV on Co. Its cell is then 1.0% larger, and its gap on the k-mesh is 2.32 eV. In our tests on other crystals, without a U, PBEsol's electronic permittivity was typically 10% above measurement, and more at narrow gaps.", "Electronic permittivity ε∞, with the ions held: 4.02 in the plane of a and b and 2.81 along c, with a mean of 3.62. Well below the gap and above the vibrations, the mean gives a refractive index of 1.902, and the birefringence is 0.329, with the lower index for a field along c.", "Born charges in e, as means over directions: Co +1.88 (principal values +1.04, +2.29 and +2.29), Cl −0.94 (principal values −1.15, −1.15 and −0.52).", "Static permittivity, with the ions free and the cell held: 6.46 in the plane of a and b and 3.21 along c, with a mean of 5.38. Of the 1.76 that the ions add to the mean, 1.63 comes from the vibration at 223 cm⁻¹ (kinetic energy 55% Co and 45% Cl). The polar vibrations' mean frequency, weighted by what each adds and taken over inverse squares, is 225 cm⁻¹.", "Optical vibrations at Γ, without the longitudinal shift, in cm⁻¹: 163 (×2), 223* (×2), 242, 249*. Those marked * are infrared-active. The lowest one's kinetic energy is 100% Cl, and the highest one's 55% Co and 45% Cl. With the field that a long polar wave brings, the highest frequency in any direction is 283 cm⁻¹."]}, "run_times": {"this_calculation": ["Our DFT code, PBEsol+U single point, 4 runs (6 atoms, spin-polarised): from 2 s (49 k-points, light settings) to 8 s (100 k-points) on 4 vCPUs (Intel Xeon), summing to 17 s.", "Our DFT code, PBEsol+U search for the lowest filling of the orbitals, 2 runs (6 atoms, 16 k-points, spin-polarised, light settings): 2 to 3 s each on 4 vCPUs (Intel Xeon).", "Our DFT code, PBEsol+U relaxation, 2 runs (6 atoms, spin-polarised): 22 s (289 k-points, 2 steps) and 26 s (100 k-points, 10 steps) on 4 vCPUs (Intel Xeon).", "Our DFT code, PBEsol+U single point with band energies, 2 runs (6 atoms, 289 k-points, spin-polarised): 10 s (bands at 21 k-points) and 17 s (bands at 60 k-points) on 4 vCPUs (Intel Xeon).", "Our DFT code, PBEsol+U DFPT Γ-point phonons, permittivity and Born charges with their ground state (6 atoms, 128 k-points, 128-point k-mesh for the field's response in a reduced basis, spin-polarised): 80 s on 16 vCPUs (Intel Xeon).", "Together these used 28 vCPU-minutes."]}}